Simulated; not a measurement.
{"material": "amorphous SiO₂/largely crystalline HfO₂ with an oxide layer of 50% Hg and 50% Yb", "family": "dipole layers between amorphous silica and largely crystalline hafnia", "design": {"dopant": "Yb", "codopant": "Hg", "share": 50}, "added_cations_1e14_per_cm2": {"Hg": 3.63, "Yb": 3.63}, "method": "Learned potentials made this structure. NEP89 quenched the two films, and PET-MAD relaxed them, and then, with every mass set to 25 u, melted the middle of the stack at 5000 K, held it at 3200 K for 4.5 ps, cooled it to 1400 K in 9 ps and then to 100 K, and relaxed it. r²SCAN in VASP at 420 eV (PAW, Γ point, dipole correction) then relaxed it for up to 12 steps, towards 0.12 eV/Å. Atoms tagged 0 stayed where the potentials put them, and those tagged 2 moved as one body. A threshold shift is the vacuum step of a blank, which is the same stack with a layer of HfO₂, less this stack's. The learned potential is poor for open 4f shells, so it melted Lu in place of Yb, and only the DFT relaxation tells the two apart. There Yb is trivalent, with its 4f electrons held in the core, so their levels are left out of the gap. Our DFT code has no PAW file of Eu, Gd or Yb with 4f in the core, so VASP calculated these cells. The undoped ones are our DFT code's.", "check_against_measurements": "This method missed its check: for six elements, differences between mean shifts were 0.32 V off, where 0.25 was allowed and predicting no change gives 0.44. That supports a large change's direction, and not its size. The other quantities are unchecked. No measured shift was compared for Hg. No measured shift was compared for Yb.", "limits": "There is no silicon channel, gate metal or fixed charge, and the layer was put at the interface by hand. The potentials have no explicit long-range electrostatics. PET-MAD's energies favour large dipoles more than r²SCAN's do, so it probably exaggerates differences between layers. The slab's free faces can set its gap. The melt's height is fixed by an assumed volume for each oxide, which the added thickness mostly repeats.", "note": "This is one small glass. Its step scatters from glass to glass by 0.6 to 1.2 V, depending on the layer, so only the mean of many is a prediction. A state's shares are of its weight inside VASP's PAW spheres, and another division would give other shares.", "zero_of_the_shifts": "The blank only adds HfO₂ to HfO₂, which should shift nothing, yet its vacuum step lies 0.26 ± 0.05 V from that of the stack with no layer, for an unknown cause. So the zero of these shifts is unsure by about that much, and those from the blank were mostly more negative than the measured ones.", "left_out_of_the_mean_because": "the gap was under 0.2 eV", "r2SCAN": {"vacuum_step_hafnia_less_silica_eV": -0.926, "slab_gap_eV": 0.033, "highest_filled_state_shares": {"Si": 0.0, "O": 0.91, "Hf": 0.07, "Hg": 0.01, "Yb": 0.0}, "lowest_empty_state_shares": {"Si": 0.0, "O": 0.88, "Hf": 0.06, "Hg": 0.04, "Yb": 0.02}, "threshold_shift_V": -0.235, "largest_force_left_eV_per_angstrom": 0.352, "dopants": {"Hg": {"effective_coordination_number": 2.05, "oxygen_bond_angstrom": 2.152, "share_of_its_oxygens_on_Si": 0.38, "share_of_its_oxygens_on_Hf": 0.5}, "Yb": {"effective_coordination_number": 5.47, "oxygen_bond_angstrom": 2.207, "share_of_its_oxygens_on_Si": 0.3, "share_of_its_oxygens_on_Hf": 0.65}}, "Si_O_Si_bridges": 41, "oxygens_on_one_Si": 14, "O_O_bonds": 0}, "structure_from_the_learned_potentials": {"cell_angstrom": [10.5, 10.5, 29.0], "elements": "Si Si O O Si O Si O Si Si O O O O O O Si O O Si O O Si O O O O O Si O O O O Si O O Si Si O O Si O Si Si O O Si Si O O O O O O Si O O O O O O O Si O O Si O Si Si O O Si O O O O O O Hf O Hf O O O Hf O O O O O O O Hf O O Hf O O O Hf O Hf Hf Hf Hf O Hf O Hf Hf O Hf O O O O O Hf O O Hf Hf O O Hf Hf O O O O O O O O O Hf Hf O O O Hf O Hf Hf Hg O O O Hg Yb Yb Yb O Hg Hg O Yb O O O O O", "tags": "010100001110000111011110010011111110011000011100010101100011100111101110222111122111211111221222111121221221211221212112212121111211122211211112111111111111111111", "positions_angstrom": [[4.026, 0.804, 5.994], [8.372, 2.468, 11.925], [7.85, 9.579, 5.148], [7.793, 6.635, 9.777], [6.425, 9.243, 5.905], [7.815, 1.216, 8.362], [9.622, 6.257, 5.823], [5.628, 2.714, 8.641], [4.559, 8.194, 11.195], [3.103, 3.316, 11.666], [1.096, 8.118, 10.926], [0.784, 2.546, 5.303], [5.471, 4.987, 5.354], [0.204, 5.222, 5.122], [9.85, 6.064, 7.442], [3.514, 7.781, 10.001], [7.185, 2.554, 9.07], [0.204, 8.207, 13.401], [6.724, 6.075, 7.415], [7.052, 5.503, 8.878], [0.022, 4.542, 9.667], [3.586, 3.606, 10.107], [0.198, 4.479, 11.275], [9.876, 7.841, 5.476], [8.093, 5.905, 5.313], [4.102, 9.402, 12.136], [2.8, 4.302, 5.242], [1.184, 4.244, 7.316], [7.54, 8.105, 10.489], [7.383, 2.307, 10.657], [1.445, 6.6, 8.785], [1.921, 1.504, 9.602], [6.317, 0.774, 14.039], [4.65, 3.987, 8.974], [5.62, 5.152, 9.567], [3.598, 0.368, 7.527], [8.024, 10.09, 8.271], [3.845, 6.062, 13.056], [5.978, 8.496, 10.45], [4.524, 2.376, 5.838], [1.084, 0.961, 5.606], [5.212, 10.276, 5.521], [9.383, 9.387, 5.718], [5.805, 0.878, 18.587], [9.228, 1.053, 12.112], [3.657, 4.548, 12.55], [1.238, 4.073, 5.704], [2.177, 0.593, 8.316], [4.113, 4.438, 7.495], [2.415, 6.841, 12.959], [6.049, 7.687, 5.507], [1.878, 9.462, 8.831], [2.629, 0.649, 5.125], [8.258, 9.356, 9.683], [6.531, 2.351, 14.411], [6.734, 9.429, 7.508], [9.28, 9.691, 7.323], [1.032, 0.646, 7.194], [7.837, 4.039, 8.74], [1.453, 3.536, 11.636], [9.397, 8.0, 17.279], [10.432, 10.447, 5.024], [4.257, 4.004, 5.937], [6.837, 0.683, 17.312], [9.383, 3.696, 11.752], [1.972, 7.998, 9.546], [4.495, 6.086, 14.541], [0.467, 5.274, 8.336], [0.989, 7.324, 12.342], [8.179, 8.167, 11.966], [3.42, 1.905, 12.322], [6.55, 6.152, 5.82], [5.513, 9.756, 23.164], [7.979, 8.337, 21.821], [2.964, 9.88, 23.277], [1.635, 4.458, 17.885], [0.269, 4.756, 21.173], [6.396, 2.352, 19.042], [10.445, 4.488, 19.068], [10.487, 9.908, 23.32], [9.815, 1.333, 22.967], [6.696, 4.483, 17.717], [0.166, 8.102, 21.215], [4.093, 4.137, 17.341], [9.582, 4.671, 22.834], [0.155, 1.097, 21.25], [4.869, 6.473, 17.033], [6.708, 8.331, 17.294], [1.152, 9.092, 17.238], [9.387, 1.19, 17.286], [3.075, 6.538, 23.204], [8.003, 4.485, 21.65], [2.86, 2.759, 18.266], [0.579, 2.996, 23.113], [8.448, 6.363, 23.295], [6.735, 9.942, 21.594], [3.929, 3.156, 19.812], [9.285, 9.847, 19.058], [5.552, 4.763, 21.282], [5.499, 7.802, 15.598], [5.543, 1.281, 21.358], [5.395, 7.849, 18.981], [4.218, 8.22, 22.715], [1.908, 2.992, 21.588], [8.389, 9.83, 17.168], [2.731, 8.247, 21.301], [1.62, 9.943, 21.67], [9.596, 6.312, 19.135], [4.27, 1.033, 22.968], [2.904, 10.042, 17.019], [9.267, 4.324, 17.379], [9.64, 8.012, 22.872], [0.388, 6.423, 23.176], [6.831, 6.408, 19.589], [2.809, 4.785, 21.36], [9.298, 2.741, 19.344], [5.796, 1.724, 23.976], [5.351, 4.492, 19.294], [9.592, 6.202, 15.295], [8.666, 2.943, 23.676], [6.944, 6.312, 21.777], [0.088, 1.033, 19.024], [8.054, 0.853, 22.246], [1.611, 6.735, 19.346], [4.338, 4.92, 22.869], [5.557, 4.651, 15.934], [6.937, 6.037, 15.518], [4.234, 6.158, 19.404], [3.707, 8.532, 18.134], [3.494, 2.997, 23.038], [1.298, 9.915, 19.668], [9.062, 9.718, 15.275], [7.252, 2.921, 15.751], [5.567, 6.749, 23.151], [2.748, 1.129, 21.446], [1.702, 6.447, 21.606], [8.003, 2.687, 17.694], [5.455, 8.184, 21.054], [6.026, 4.276, 23.655], [2.52, 0.51, 15.108], [2.853, 6.173, 17.757], [5.132, 3.151, 14.552], [0.178, 8.205, 18.941], [6.856, 2.79, 22.736], [8.271, 6.734, 13.689], [4.255, 0.969, 18.023], [1.301, 2.751, 19.642], [1.679, 1.206, 17.65], [1.371, 2.207, 15.065], [0.298, 8.007, 15.545], [8.032, 9.859, 13.5], [4.116, 0.319, 13.646], [4.218, 9.322, 15.512], [0.144, 4.421, 15.226], [0.423, 1.061, 10.889], [6.687, 8.468, 14.185], [8.135, 6.228, 17.464], [6.121, 10.036, 19.507], [1.875, 6.746, 16.193], [0.187, 5.909, 11.996], [4.859, 6.847, 12.07], [7.521, 2.852, 13.21]]}, "structure_after_r2SCAN": {"cell_angstrom": [10.5, 10.5, 29.0], "elements": "Si Si O O Si O Si O Si Si O O O O O O Si O O Si O O Si O O O O O Si O O O O Si O O Si Si O O Si O Si Si O O Si Si O O O O O O Si O O O O O O O Si O O Si O Si Si O O Si O O O O O O Hf O Hf O O O Hf O O O O O O O Hf O O Hf O O O Hf O Hf Hf Hf Hf O Hf O Hf Hf O Hf O O O O O Hf O O Hf Hf O O Hf Hf O O O O O O O O O Hf Hf O O O Hf O Hf Hf Hg O O O Hg Yb Yb Yb O Hg Hg O Yb O O O O O", "tags": "010100001110000111011110010011111110011000011100010101100011100111101110222111122111211111221222111121221221211221212112212121111211122211211112111111111111111111", "positions_angstrom": [[4.026, 0.804, 5.994], [8.323, 2.498, 11.888], [7.85, 9.579, 5.148], [7.854, 6.603, 9.738], [6.425, 9.243, 5.905], [7.815, 1.216, 8.362], [9.622, 6.257, 5.823], [5.628, 2.714, 8.641], [4.584, 8.136, 11.136], [3.116, 3.285, 11.642], [1.116, 8.081, 10.9], [0.784, 2.546, 5.303], [5.471, 4.987, 5.354], [0.204, 5.222, 5.122], [9.85, 6.064, 7.442], [3.528, 7.748, 9.954], [7.186, 2.558, 9.033], [0.184, 8.187, 13.343], [6.724, 6.075, 7.415], [7.076, 5.481, 8.856], [0.031, 4.532, 9.664], [3.585, 3.628, 10.097], [0.214, 4.442, 11.264], [9.876, 7.841, 5.476], [8.093, 5.905, 5.313], [4.158, 9.347, 12.088], [2.8, 4.302, 5.242], [1.184, 4.244, 7.316], [7.569, 8.064, 10.431], [7.366, 2.32, 10.617], [1.452, 6.59, 8.763], [1.891, 1.508, 9.601], [6.404, 0.766, 13.929], [4.66, 3.994, 8.969], [5.654, 5.136, 9.572], [3.598, 0.368, 7.527], [8.024, 10.09, 8.271], [3.837, 6.028, 13.023], [6.005, 8.42, 10.397], [4.524, 2.376, 5.838], [1.084, 0.961, 5.606], [5.212, 10.276, 5.521], [9.383, 9.387, 5.718], [5.833, 0.855, 18.429], [9.142, 1.062, 12.119], [3.638, 4.505, 12.572], [1.238, 4.073, 5.704], [2.177, 0.593, 8.316], [4.113, 4.438, 7.495], [2.415, 6.826, 12.961], [6.049, 7.687, 5.507], [1.885, 9.464, 8.835], [2.629, 0.649, 5.125], [8.27, 9.352, 9.681], [6.552, 2.344, 14.326], [6.734, 9.429, 7.508], [9.28, 9.691, 7.323], [1.032, 0.646, 7.194], [7.86, 4.025, 8.691], [1.465, 3.496, 11.625], [9.412, 7.98, 17.205], [10.432, 10.447, 5.024], [4.257, 4.004, 5.937], [6.868, 0.682, 17.161], [9.391, 3.677, 11.745], [1.982, 7.984, 9.51], [4.51, 6.069, 14.508], [0.467, 5.274, 8.336], [0.997, 7.293, 12.306], [8.202, 8.098, 11.917], [3.474, 1.87, 12.272], [6.55, 6.152, 5.82], [5.53, 9.71, 23.009], [7.995, 8.29, 21.667], [2.98, 9.833, 23.122], [1.684, 4.43, 17.741], [0.299, 4.7, 21.022], [6.416, 2.335, 18.89], [10.501, 4.422, 18.932], [10.503, 9.861, 23.165], [9.831, 1.287, 22.812], [6.741, 4.456, 17.58], [0.198, 8.063, 21.066], [4.14, 4.096, 17.224], [9.598, 4.624, 22.68], [0.191, 1.068, 21.101], [4.938, 6.434, 16.956], [6.749, 8.316, 17.163], [1.226, 8.998, 17.135], [9.403, 1.15, 17.196], [3.091, 6.491, 23.05], [8.02, 4.439, 21.496], [2.883, 2.711, 18.105], [0.595, 2.95, 22.959], [8.464, 6.316, 23.14], [6.751, 9.895, 21.439], [3.95, 3.103, 19.648], [9.325, 9.814, 18.938], [5.577, 4.734, 21.119], [5.536, 7.784, 15.485], [5.559, 1.234, 21.204], [5.471, 7.845, 18.827], [4.234, 8.173, 22.561], [1.924, 2.946, 21.433], [8.393, 9.785, 17.078], [2.747, 8.2, 21.146], [1.636, 9.896, 21.516], [9.69, 6.278, 19.027], [4.286, 0.987, 22.813], [2.95, 10.0, 16.882], [9.314, 4.296, 17.271], [9.657, 7.966, 22.717], [0.404, 6.376, 23.021], [6.903, 6.399, 19.434], [2.825, 4.738, 21.206], [9.33, 2.717, 19.211], [5.812, 1.677, 23.821], [5.398, 4.373, 19.144], [9.573, 6.207, 15.258], [8.682, 2.896, 23.521], [6.96, 6.265, 21.623], [0.112, 1.007, 18.89], [8.07, 0.806, 22.092], [1.635, 6.662, 19.208], [4.354, 4.874, 22.715], [5.589, 4.638, 15.838], [6.964, 6.035, 15.414], [4.285, 6.103, 19.228], [3.783, 8.496, 18.001], [3.511, 2.951, 22.884], [1.317, 9.878, 19.519], [9.081, 9.665, 15.218], [7.365, 2.907, 15.617], [5.583, 6.703, 22.997], [2.764, 1.082, 21.292], [1.718, 6.4, 21.452], [8.046, 2.655, 17.555], [5.481, 8.152, 20.9], [6.043, 4.229, 23.501], [2.51, 0.426, 15.003], [2.898, 6.108, 17.633], [5.127, 3.07, 14.576], [0.194, 8.2, 18.829], [6.872, 2.744, 22.582], [8.281, 6.658, 13.576], [4.288, 0.938, 17.864], [1.333, 2.726, 19.476], [1.715, 1.149, 17.531], [1.321, 2.133, 14.942], [0.248, 8.023, 15.454], [8.105, 9.819, 13.392], [4.152, 0.28, 13.568], [4.294, 9.323, 15.432], [0.159, 4.408, 15.107], [0.368, 1.028, 10.875], [6.706, 8.486, 14.124], [8.183, 6.191, 17.322], [6.172, 10.01, 19.342], [1.866, 6.763, 16.118], [0.207, 5.869, 12.0], [4.853, 6.784, 12.021], [7.391, 2.984, 13.084]]}, "run_times": ["melt and quench of 2 cells with the learned potential PET-MAD, 64 runs (162 atoms): 2,066 to 5,110 s each on 4 vCPUs (AMD EPYC, Intel Xeon).", "r²SCAN relaxation in VASP, 114 runs (162 atoms): 1,235 to 19,064 s each on 16 vCPUs (AMD EPYC, Intel Xeon).", "HSE06 single point in VASP, 3 runs (162 atoms): 1,603 to 1,974 s each on 16 vCPUs (AMD EPYC)."]}